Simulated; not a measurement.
{"formula": "CaZnTi2O6", "space_group": "C2/c", "property": "Seebeck coefficient against doping and temperature", "of": {"carriers": "electrons"}, "method": {"name": "Boltzmann equation at a constant relaxation time, on HSE06's bands with spin–orbit coupling, as our own script fitted them to its levels and r²SCAN's", "program": "The DFT code and BoltzTraP2 26.3.1", "known_error": "In our only tests with gaps over 1 eV in r²SCAN, on three oxides and TiCoSb, whose gaps reach 2.2 eV, it fell short of all 14 measured coefficients, typically by a third."}, "notes": ["BoltzTraP2 interpolated the bands from 223 k-points that symmetry leaves distinct, and misses further points near the edges by about 2 meV.", "Each mass is that of one parabolic band with as many electrons and the same conductivity or Seebeck coefficient.", "While one sign of carrier conducts, the coefficient depends on how the relaxation time changes with energy, and not on its length. The second set of values has scattering in proportion to the density of states, which in doped crystals missed measurements by more, nearly always falling short, and sometimes had the wrong sign.", "Doping only moves the Fermi level in the static crystal's bands, which is crude at 10²¹ per cm³. Phonon drag and polarons are left out, and whether the crystal can be so doped or so heated isn't calculated.", "The remaining notes are on the crystal's structure and ground state.", "In a wide-gap oxide of Ti, V, Nb, Ta, Mo or W, the gap in r²SCAN is typically 0 to 15% below the measured edge of absorption, by our tests."], "caution": "Some of these results are doubtful; see the notes after them.", "structure": {"cell": {"a": 9.318, "b": 10.58, "c": 6.095, "beta": 114.59}, "sites": [["Ca", "4e", 0, 0.1013, 0.25], ["Zn", "4e", 0, 0.7995, 0.25], ["Ti", "8f", 0.1505, 0.4185, 0.1846], ["O", "8f", 0.1033, 0.2602, 0.0761], ["O", "8f", 0.1161, 0.4509, 0.4613], ["O", "8f", 0.1348, 0.0752, 0.6763]], "relaxed_in": "r²SCAN", "starting_structure": "a calculated one from the Alexandria database"}, "values": {"net_doping_per_cm3": [1e+18, 1e+19, 1e+20, 1e+21], "seebeck_coefficient_microvolt_per_K": {"300 K": [-737, -539, -341, -147], "600 K": [-782, -584, -385, -184], "900 K": [-801, -603, -404, -202]}, "seebeck_coefficient_with_scattering_by_density_of_states_microvolt_per_K": {"300 K": [-712, -514, -320, -152], "600 K": [-811, -612, -415, -223], "900 K": [-834, -635, -437, -236]}, "seebeck_coefficient_by_axis_microvolt_per_K": {"best conducting": {"300 K": [-742, -543, -346, -152], "600 K": [-788, -590, -391, -190], "900 K": [-806, -608, -409, -207]}, "second": {"300 K": [-720, -522, -324, -123], "600 K": [-750, -552, -353, -146], "900 K": [-765, -567, -368, -162]}, "third": {"300 K": [-686, -487, -290, -101], "600 K": [-749, -551, -353, -158], "900 K": [-806, -608, -411, -221]}}, "conductivity_over_relaxation_time_1e18_per_ohm_m_s": {"300 K": [0.0092, 0.092, 0.91, 8.1], "600 K": [0.007, 0.07, 0.7, 6.5], "900 K": [0.0059, 0.059, 0.59, 5.6]}, "conductivity_over_relaxation_time_by_axis_1e18_per_ohm_m_s": {"best conducting": {"300 K": [0.022, 0.22, 2.2, 20], "600 K": [0.018, 0.18, 1.8, 17], "900 K": [0.015, 0.15, 1.5, 15]}, "second": {"300 K": [0.0049, 0.049, 0.48, 4.1], "600 K": [0.0031, 0.031, 0.31, 2.6], "900 K": [0.0022, 0.022, 0.22, 1.9]}, "third": {"300 K": [0.00032, 0.0032, 0.03, 0.21], "600 K": [0.00017, 0.0017, 0.017, 0.14], "900 K": [0.00013, 0.0013, 0.013, 0.12]}}, "fermi_level_above_the_conduction_band_bottom_eV": {"300 K": [-0.17, -0.11, -0.04, 0.03], "600 K": [-0.38, -0.26, -0.14, -0.01], "900 K": [-0.6, -0.42, -0.24, -0.05]}, "conductivity_mass_in_electron_masses": {"300 K": [3.1, 3.1, 3.1, 3.5], "600 K": [4.0, 4.0, 4.0, 4.3], "900 K": [4.7, 4.7, 4.8, 5.1]}, "seebeck_mass_in_electron_masses": {"300 K": [6.6, 6.6, 6.6, 5.9], "600 K": [4.7, 4.7, 4.6, 4.2], "900 K": [3.6, 3.6, 3.6, 3.3]}, "highest_power_factor_over_relaxation_time_1e10_W_per_m_K2_s": {"300 K": 18, "600 K": 22, "900 K": 23}, "doping_at_that_power_factor_per_cm3": {"300 K": 7e+20, "600 K": 9e+20, "900 K": 1e+21}, "seebeck_coefficient_at_that_power_factor_microvolt_per_K": {"300 K": -182, "600 K": -194, "900 K": -202}, "gap_of_these_bands_eV": 5.14}, "ground_state": {"method": "r²SCAN", "program": "dft", "energy_above_hull_meV_per_atom": 58, "magnetic_order": "none"}, "notes_on_the_results": {"notes": ["The bands are r²SCAN's, corrected by a fit to HSE06's own levels at 38 k-points. Near the edges the fit misses a point that is left out of it by about 4 meV, on average.", "The bands have a gap of 5.14 eV, against a gap of 3.87 eV in r²SCAN with spin–orbit coupling.", "Within 0.3 eV of their bottom, the conduction bands have minima at a point near k = (0.9, 0.07, −0.19) (2 valleys). Here k is in the reciprocal axes of the conventional cell. Valleys with a barrier of under 15 meV between them count as one.", "The values without an axis are for grains of all orientations side by side. In so low a symmetry the axes are the conductivity's principal ones, which are found anew at each doping and temperature. It can conduct under 5% as well along the third as it does at best, so the coefficient there is of little use.", "The highest power factor is sought among the dopings of 10¹⁷ to 10²¹ per cm³ that give the coefficient the carriers' own sign, and leave the Fermi level within 0.5 eV of the gap. At 900 K it is still rising at one of those limits."]}, "run_times": {"this_property": ["r²SCAN+SOC single point with band energies, 6 runs (20 atoms, 36 k-points): from 11 s (bands at 8 k-points) to 74 s (bands at 66 k-points) on 16 vCPUs, summing to 3.8 min.", "Gaussian-process model of a hybrid's correction to the bands, 3 runs: 2 to 3 s each on 4 vCPUs (Intel Xeon), summing to 7 s.", "HSE06+SOC single point with band energies, 3 runs (20 atoms, 18 k-points, light settings): from 44 s (bands at 9 k-points) to 2.4 min (bands at 12 k-points) on 32 vCPUs, summing to 5.3 min.", "BoltzTraP2, band interpolation and Boltzmann transport (20 atoms, 22 bands, 223 irreducible k-points): 6 s on 4 vCPUs (Intel Xeon).", "BoltzTraP2, band interpolation and search for valleys (20 atoms, 22 bands, 223 irreducible k-points): 2 s on 4 vCPUs (Intel Xeon).", "Together these used 3.9 vCPU-hours."]}}